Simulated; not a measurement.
{"formula": "Mn7GaN2", "space_group": "P4/mmm", "property": "Bader charges", "method": {"name": "r²SCAN, with Bader's analysis of the density", "program": "our DFT code", "known_error": "In our tests on over 100 crystals, our DFT code's and VASP's mean charges of an element differed by 0.01 e in the median, and by about 0.3 e at most, in perchlorates, where our DFT code's match a calculation with all the electrons."}, "notes": ["Sites are numbered by element in the order of the structure's list, and are given only where an element's atoms differ by 0.05 e or more.", "A Bader charge is not an oxidation state: in a salt it's usually smaller, and in an alloy it also counts how the atoms share the space.", "Our own script averages the atoms' charges, and gives any maximum of the density on a bond between two like atoms of a non-metal or metalloid to those atoms.", "Electrons between the atoms, as in an electride, count as an atom's unless the density has a maximum there.", "The remaining notes are on the crystal's structure and ground state.", "r²SCAN can give a metal moments that are too large, or that the real one lacks, and can choose the wrong order.", "r²SCAN's large moments on Mn made several metals' volumes over 5% too large in our tests."], "caution": "The crystal's structure or ground state is in some doubt; see the notes after the results.", "structure": {"cell": {"a": 4, "c": 7.788}, "sites": [["Mn", "1a", 0, 0, 0], ["Mn", "1b", 0, 0, 0.5], ["Mn", "1c", 0.5, 0.5, 0], ["Mn", "4i", 0, 0.5, 0.2561], ["Ga", "1d", 0.5, 0.5, 0.5], ["N", "2g", 0, 0, 0.2521]], "relaxed_in": "r²SCAN", "starting_structure": "a calculated one, made by putting other elements into a structure from the Materials Project or the Crystallography Open Database and relaxing it with the learned potential PET-OMat"}, "values": {"mean_charges_e": {"Mn": 0.56, "Ga": -0.6, "N": -1.67}, "charges_of_unlike_sites_e": {"Mn1": 0.59, "Mn2": 0.68, "Mn3": 0.04, "Mn4": 0.66}, "mean_basin_volumes_Å3": {"Mn": 12.5, "Ga": 17.9, "N": 9.6}}, "ground_state": {"method": "r²SCAN", "program": "our DFT code", "energy_above_hull_meV_per_atom": 3, "magnetic_order": "ferrimagnetic", "kind_of_order_is_decided_in_this_method": false}, "notes_on_the_results": {"notes": ["The remaining notes are on the crystal's structure and ground state.", "The magnetic order is undecided, since the lowest states are too close to rank with confidence."]}, "run_times": {"this_property": ["Our DFT code, r²SCAN single point with Bader charges (10 atoms, 810 k-points, spin-polarised): 26 s on 16 vCPUs (AMD EPYC)."]}}